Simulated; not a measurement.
{"formula": "Cs5IBr4", "space_group": "I4/mmm", "property": "effective masses", "method": {"name": "r²SCAN+rVV10 without spin–orbit coupling or phonons, as the bare bands' conductivity masses, averaged over each edge's carriers at 300 K", "program": "The DFT code and BoltzTraP2 26.3.1", "known_error": "In our tests against HSE06 with spin–orbit coupling, r²SCAN's mean masses were 8% off for the electrons of 12 semiconductors and 13% off for the holes of nine, which were mostly too light."}, "notes": ["A carrier's mass is the harmonic mean over directions.", "The distance to the next band is the least at one k-point, among the states within 0.1 eV of the edge.", "Spin–orbit coupling on its heavy atoms can change the masses markedly.", "Spin–orbit coupling splits a degenerate valence top, and can make the holes' density-of-states mass lighter.", "Values are capped at 50 mₑ. A heavier mass is only rough, and the interpolation's noise can make it far too light.", "The remaining notes are on the crystal's structure and ground state.", "The gap of a halide in r²SCAN+rVV10 is typically 25 to 35% too narrow, by our tests.", "With spin–orbit coupling a gap in r²SCAN+rVV10 is usually too narrow, so it needn't be nearer the real one than the gap without."], "values": {"electron_mass_mₑ": 0.39, "electron_masses_by_direction_mₑ": {"in the ab plane": 0.39, "along c": 0.41}, "electron_density_of_states_mass_mₑ": 0.38, "effective_density_of_conduction_states_at_300_K_per_cm3": 6e+18, "conduction_bottom_at": "Γ", "distance_to_the_next_conduction_band_eV": 0.32, "hole_mass_mₑ": 1.6, "hole_masses_by_direction_mₑ": {"in the ab plane": 1.1, "along c": "over 50"}, "hole_density_of_states_mass_mₑ": 3.8, "effective_density_of_valence_states_at_300_K_per_cm3": 1.8e+20, "valence_top_at": "Γ", "distance_to_the_next_valence_band_eV": 0.0}, "structure": {"cell": {"a": 5.186, "c": 36.552}, "sites": [["Cs", "2a", 0, 0, 0], ["Cs", "4e", 0, 0, 0.2], ["Cs", "4e", 0, 0, 0.3965], ["I", "2b", 0, 0, 0.5], ["Br", "4e", 0, 0, 0.1009], ["Br", "4e", 0, 0, 0.2985]], "relaxed_in": "r²SCAN+rVV10", "starting_structure": "a calculated one from the Alexandria database"}, "ground_state": {"method": "r²SCAN+rVV10", "program": "dft", "energy_above_hull_meV_per_atom": 51, "magnetic_order": "none"}, "notes_on_the_results": {"notes": ["Holes, whose edge lies at Γ: 1.08 mₑ in the ab plane and over 8500 along c, with a harmonic mean of 1.63. Their density-of-states mass, with all bands and valleys, is 3.75 mₑ. Two bands meet at the edge, to within 5 meV."]}, "run_times": {"this_property": ["r²SCAN+rVV10 single point with band energies, 2 runs (10 atoms, 25 k-points): 19 s (bands at 1 k-point) and 37 s (bands at 21 k-points) on 4 vCPUs (Intel Xeon).", "r²SCAN+rVV10 single point with band energies, 5 runs (10 atoms, 25 k-points): from 10 s (bands at 61 k-points) to 30 s (bands at 320 k-points) on 16 vCPUs (Intel Xeon), summing to 1.8 min.", "BoltzTraP2, band interpolation and Boltzmann transport (10 atoms, 10 bands, 407 irreducible k-points): 10 s on 4 vCPUs (AMD EPYC).", "Together these used 33 vCPU-minutes."]}}